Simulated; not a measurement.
{"formula": "K2U2PuSe6", "space_group": "C2/m", "property": "orbital make-up of the electronic states", "method": {"name": "r²SCAN+rVV10, with Löwdin's projections of the states", "program": "our DFT code", "known_error": "In our tests on 61 crystals, our DFT code and VASP agreed within 0.05 eV on a centre and 1 point on a share nine times in ten, but another choice of orbitals often changes a share by 10 to 60% of itself, and typically moves a centre by 0.1 eV, or by 0.3 for an early metal's d and 0.7 for a metal's p."}, "notes": ["Our DFT code projects the states on free atoms' orbitals, made orthogonal by Löwdin's method, and our own script averages over energy, so counts and shares are approximate.", "A shell's centre is the mean energy of the middle 80% of its filled states, over all its element's atoms, and its marks are the means around their 10% and 90% points. Its count includes its share of the bonds, so a formally empty shell has one too.", "Energies are from the valence-band top, and states are counted down to −12 eV, or −17 for K 3p, U 6d, Pu 6d and Se 4p. A shell may have gaps between its marks, so its centre is a mean and needn't be a level. Weight in a distant band can pull a mark far out, and the centre too.", "In reality the 5f states of U and Pu are much changed by spin–orbit coupling and by correlation, which are left out, so their figures are only a rough guide.", "The shares of the highest filled and the lowest empty state are means over any states that are degenerate with them. Those within 0.3 eV can differ, since a flatter band nearby can outweigh that state.", "The rest of the states lies in shells that aren't named, such as most elements' outer s, or in no orbital, as between the atoms. Most metals' empty p shells aren't projected on, so their neighbours' counts and shares take in part of that weight.", "The d shells of U and Pu are wide enough to take in part of the neighbours' states, so their weight in the filled states can be too high.", "These states are calculated without spin–orbit coupling, which would split Se 4p.", "The remaining notes are on the crystal's structure and ground state.", "A partly filled 5f shell has several states in r²SCAN, and a calculation can end in one that is up to 0.1 eV per atom above the lowest, with another gap and another ranking of the magnetic orders.", "The ground state's moments on uranium and plutonium are the spins alone, without the orbital moments that spin–orbit coupling brings. The real moments on uranium and plutonium, and their order, may be quite different, or they may vanish.", "r²SCAN puts the filled 5f levels of uranium and plutonium too high and the empty ones too low, so the real gap may be much wider than r²SCAN's.", "The ground state's band edges weren't searched for again with spin–orbit coupling, so its gap with that may be too wide. The ground state's two gaps alone don't show whether spin–orbit coupling has inverted the bands.", "r²SCAN+rVV10 can choose the wrong magnetic order, or give one to a crystal that really has none."], "values": {"filled_shells": {"K 3p": {"electrons_per_atom": 6.0, "centre_eV": -14.57, "lower_mark_eV": -14.6, "upper_mark_eV": -14.4}, "U 6d": {"electrons_per_atom": 2.2, "centre_eV": null, "lower_mark_eV": null, "upper_mark_eV": -2.5}, "U 5f": {"electrons_per_atom": 3.0, "centre_eV": -0.69, "lower_mark_eV": -2.5, "upper_mark_eV": -0.2}, "Pu 6d": {"electrons_per_atom": 2.0, "centre_eV": null, "lower_mark_eV": null, "upper_mark_eV": -2.4}, "Pu 5f": {"electrons_per_atom": 5.3, "centre_eV": -1.17, "lower_mark_eV": -2.5, "upper_mark_eV": -0.6}, "Se 4p": {"electrons_per_atom": 4.6, "centre_eV": -2.96, "lower_mark_eV": -4.1, "upper_mark_eV": -2.1}}, "shares_within_0.3_eV_of_the_valence_band_top_percent": {"U 5f": 83, "Se 4p": 6, "Pu 5f": 5, "U 6d": 3, "Pu 6d": 2, "the rest": 1}, "shares_within_0.3_eV_of_the_conduction_band_bottom_percent": {"Pu 5f": 53, "U 5f": 33, "Se 4p": 6, "U 6d": 4, "Pu 6d": 3, "the rest": 2}, "shares_of_the_highest_filled_state_percent": {"U 5f": 84, "Se 4p": 5, "U 6d": 5, "Pu 6d": 4, "the rest": 2}, "shares_of_the_lowest_empty_state_percent": {"U 5f": 75, "Pu 6d": 10, "Se 4p": 7, "U 6d": 5, "the rest": 2}}, "structure": {"cell": {"a": 7.371, "b": 12.686, "c": 7.997, "beta": 107.7}, "sites": [["K", "4g", 0, 0.1658, 0], ["U", "4h", 0, 0.334, 0.5], ["Pu", "2c", 0, 0, 0.5], ["Se", "4i", 0.2693, 0, 0.2946], ["Se", "8j", 0.2339, 0.1699, 0.7058]], "relaxed_in": "r²SCAN+rVV10", "starting_structure": "a calculated one from the Alexandria database"}, "ground_state": {"method": "r²SCAN+rVV10", "program": "our DFT code", "energy_above_hull_meV_per_atom": 16, "magnetic_order": "antiferromagnetic"}, "notes_on_the_results": {"notes": ["Part of U 6d lies far down, among the s bands, which pull its lower mark down to −13.0 eV, and can pull its centre too, which comes out at −4.44 eV, so neither is given as a value.", "Part of Pu 6d lies far down, among the s bands, which pull its lower mark down to −13.0 eV, and can pull its centre too, which comes out at −4.77 eV, so neither is given as a value.", "The highest energy at which K 3p holds most of the states is −14.48 eV, and the next band begins 0.80 eV above that."]}, "run_times": {"this_property": ["Our DFT code, r²SCAN+rVV10 single point with density of states, with its SCF unconverged, 2 runs (22 atoms, 324-point k-mesh for the density of states, spin-polarised): 9.7 min (75 k-points) and 16 min (147 k-points) on 16 vCPUs (Intel Xeon).", "Our DFT code, r²SCAN+rVV10 single point with density of states, 2 runs (22 atoms, 324-point k-mesh for the density of states, spin-polarised): 47 min (75 k-points) and 55 min (147 k-points) on 32 vCPUs (Intel Xeon).", "Together these used 61 vCPU-hours."]}}